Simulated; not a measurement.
{"formula": "AuP", "space_group": "Imma", "property": "relaxed structure and formation energy", "method": {"name": "r²SCAN", "program": "our DFT code", "known_error": "On compounds other than oxides and halides in our tests, it missed measured formation enthalpies by 0.06 eV per atom and volumes by 1.6% on average. Its competing phases and elements may have used one too. Put on one zero, their energies agreed within 0.13 meV per atom in nine of ten, but about one magnetic run in fifty ended in another state."}, "notes": ["A learned potential took the relaxation's first steps, and DFT finished it. No distortion of lower symmetry was looked for, except any that an order of spins or orbitals brings, so the crystal may be unstable against one.", "The values with spin–orbit coupling rest on a further run, with no atom moved. All the others leave it out. In our tests on six compounds, our DFT code and VASP differed by 0.01 eV per atom on average in the coupling's effect on the formation energy.", "The hull is built from a list of measured and predicted phases of these elements, in the same method. Most of those were relaxed by a learned potential and then loosely by DFT, which in a few left the potential's cell as it was.", "In our tests the cohesive energies of 22 transition metals missed by 0.4 eV per atom on average, and a compound carries its elements' errors in proportion.", "The formation energy is relative to fcc Au and black P (measured enthalpies usually start from red P or else from white P, which lies higher).", "Our list of phases has no other structure of this formula, so none was compared."], "values": {"formation_energy_eV_per_atom": -0.157, "energy_above_hull_meV_per_atom": 0, "cohesive_energy_eV_per_atom": 3.56, "band_gap_eV": 0.75, "gap_is_direct": false, "least_direct_gap_eV": 0.9, "density_g_per_cm3": 8.3, "volume_Å3_per_atom": 22.81, "magnetic_order": "none", "formation_energy_with_spin_orbit_eV_per_atom": -0.147, "band_gap_with_spin_orbit_eV": 0.79, "least_direct_gap_with_spin_orbit_eV": 0.81, "dimensions_of_bonding": 3, "is_polar": false, "nearest_neighbours_Å": {"P–P": 2.2, "Au–P": 2.33}, "neighbours": {"Au": "2 P at 2.33 Å (180° apart)", "P": "2 P at 2.20 Å and 2 Au at 2.33 Å"}, "shortest_distances_of_other_pairs_Å": {"Au–Au": 3.28}, "lowest_mixture_of_other_formulas": [{"formula": "Au2P3", "space_group": "C2/m", "share_of_atoms": 0.833, "formation_energy_eV_per_atom": -0.166, "structure_is_from": "the Materials Project"}, {"formula": "Au", "share_of_atoms": 0.167}], "energy_above_that_mixture_meV_per_atom": -19}, "structure": {"cell": {"a": 3.28, "b": 8.631, "c": 6.446}, "sites": [["Au", "4a", 0, 0, 0], ["P", "4e", 0, 0.25, 0.136]], "relaxed_in": "r²SCAN", "before_relaxation": {"source": "a calculated one from the Alexandria database", "space_group": "Imma", "cell": {"a": 3.282, "b": 8.408, "c": 7.126}, "sites": [["Au", "4a", 0, 0, 0], ["P", "4e", 0, 0.25, 0.1463]]}}, "notes_on_the_results": {"notes": ["No moments survive from a start with parallel spins.", "The band gap is indirect, from the zone-boundary point k = (0, 1, 0) to a point near k = (0.42, 0, 0). The least direct gap lies at a point near k = (0.42, 0, 0). Here k is in the reciprocal axes of the conventional cell.", "At its size, the gap in r²SCAN is typically 20 to 40% too narrow, by our tests, and can be under half the real one."]}, "run_times": {"relaxation_and_ground_state": ["The learned potential PET-MAD, first guess at the structure, which DFT may not use (4 atoms): 12 s on 4 vCPUs (AMD EPYC).", "Our DFT code, r²SCAN single point, 3 runs (4 atoms): from 5 s (135 k-points, spin-polarised) to 5 s (135 k-points) on 4 vCPUs (Intel Xeon), summing to 15 s.", "Our DFT code, r²SCAN relaxation, 2 runs (4 atoms): 13 s (192 k-points, 9 steps) and 15 s (288 k-points, 6 steps) on 4 vCPUs (Intel Xeon).", "Our DFT code, r²SCAN single point with band energies (4 atoms, 288 k-points, bands at 301 k-points): 11 s on 16 vCPUs (AMD EPYC).", "Our DFT code, r²SCAN single point with band energies (4 atoms, 288 k-points, bands at 20 k-points): 4 s on 4 vCPUs (AMD EPYC).", "Our DFT code, r²SCAN+SOC single point with band energies (4 atoms, 135 k-points, bands at 12 k-points): 7 s on 4 vCPUs (Intel Xeon Platinum 8488C).", "Together these used 7.3 vCPU-minutes."]}}